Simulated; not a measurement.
{"subject": "Segregation of P to the coincidence interface of Mo(001) with TiN(001)", "series": ["Guests at the coincidence interface of Mo(001) with TiN(001), in which the guest changes", "P at the interfaces of Mo (bcc), in which the other material or the faces that meet changes"], "method": "Plane-wave PAW r²SCAN, at a cutoff of 510 eV, with no spin–orbit coupling, zero-point energy or entropy. The periodic cell has 146 sites and one guest for every 0.79 nm² of the interface, 8.9 Å from its images. Its size is fixed, and its second interface, whose atoms are held, is 15.0 Å away across the Mo. The learned potential PET-MAD proposed forms at the interface from 74 starts. r²SCAN relaxed 8 of those forms, mostly the likeliest to be lowest. The perfect crystal, in a cell of 128 sites, was searched likewise. The starts had the guest both on sites and in holes, and an atom that it replaces goes to the perfect crystal. The interface has more symmetry than the whole cell, so some of the forms that were relaxed may be near copies. Only the lowest of any that match is listed. A guest beside a vacancy wasn't tried, and a large one may lie lower there. Nor was it tried on the sites of the TiN or inside that, where it may lie lower. Relaxations ran to 0.015 eV/Å, looser than the program's default, on 5 k-points with a Gaussian smearing of 0.25 eV. Each energy is a single point on 33 k-points, at a smearing of 0.15 eV, with a search for lower electronic states, extrapolated to no smearing. In those the program solves a few k-points and interpolates to the rest, which isn't its default, and the search's trials take a coarser mesh. The other cells' meshes are about as dense. The other methods are such single points on r²SCAN's lowest structures, scaled to their own volume of Mo: PBEsol (480 eV, lengths × 0.9932) and RPBE (480 eV, lengths × 1.008). Neighbours are an element's atoms up to 1.25 times as far as its nearest. A segregation energy is a form's energy less that of the guest's lowest form in the perfect crystal, so a negative one means that the interface binds it. Whether the guest would dissolve or precipitate isn't tested.", "known_errors": "In our tests on 6 cases at interfaces, twice the area moved the lowest segregation energy by 0.04 eV on average (8% of the mean size, and at most 0.11 eV), and the change in the work of separation by 0.07 eV on average (8% of the mean size, and at most 0.18 eV). Harder searches on other potentials found a form over 0.05 eV lower, in the bulk or at the interface, in none of 20 random cases, and on the faces in 4 of 20. None of those tests had a compound wire or SiO2. ", "lab_check": "Too few measurements could be compared to pass or fail our segregation energies at interfaces. Against the only one, a loosely measured enthalpy at Al's interface with Al₂O₃, r²SCAN bound the guest too weakly, by 57% of the measured size.", "clean_interface": {"method": "r²SCAN", "surface_cells_of_wire_and_partner": [8, 9], "angle_between_their_shortest_lattice_vectors_deg": 45.0, "wire_strain_percent": 0, "partner_principal_strains_percent": [-0.7, -0.7], "wire_thickness_A": 15.0, "partner_thickness_A": 8.7, "wire_atoms_in_a_full_layer": 8, "wire_atoms_added_at_the_interface": 2, "wires_outer_layers": [{"atoms": 10, "spacing_from_the_partners_first_layer_A": 2.23}], "pairs_across_the_interface": {"Mo-N": {"shortest_A": 2.03, "within_2.7_A": {"pairs_per_nm2": 11.3, "mean_A": 2.19}}, "Mo-Ti": {"shortest_A": 2.56, "within_3.77_A": {"pairs_per_nm2": 46.6, "mean_A": 3.04}}}, "work_of_separation_J_m2": 2.38, "parted_face": "The faces keep the interface's own arrangement or number of atoms, so they aren't both perfect.", "work_of_adhesion_against_a_perfect_face_J_m2": 2.26, "work_of_parting_one_layer_within_the_wire_J_m2": 4.89, "found_by": "learned potentials' searches over translations and the number of the wire's atoms, with the lowest forms relaxed in r²SCAN. The orientation and termination were chosen, and the interface was kept sharp."}, "in_the_perfect_crystal": [{"form": "in place of Mo", "r²SCAN": {"site_without_the_guest": {"neighbours": "14 Mo at a mean 2.91 Å", "Voronoi_volume_A3": 15.6}, "guest_to_neighbours_A": {"Mo": [2.72, 2.72, 2.72, 2.72, 2.72, 2.72, 2.72, 2.72, 3.14, 3.14, 3.14, 3.14, 3.14, 3.14]}, "guest_Voronoi_volume_A3": 15.5, "largest_move_of_the_host_A": 0.01, "guest_Bader_charge_e": -1.03}}], "at_the_interface": [{"form": "in place of Mo, 1.8 Å from the plane", "r²SCAN": {"site_without_the_guest": {"neighbours": "1 Ti at a mean 2.56 Å, 9 Mo at a mean 2.73 Å and 4 N at a mean 3.54 Å", "Voronoi_volume_A3": 15.3}, "guest_to_neighbours_A": {"Ti": [2.55], "Mo": [2.59, 2.59, 2.59, 2.59, 2.68, 2.69, 2.69, 2.7, 2.72]}, "guest_Voronoi_volume_A3": 13.9, "largest_move_of_the_host_A": 0.27, "guest_Bader_charge_e": -1.33, "segregation_energy_eV": -2.61}}, {"form": "in place of Mo, 1.7 Å from the plane", "r²SCAN": {"site_without_the_guest": {"neighbours": "1 N at a mean 2.32 Å, 7 Mo at a mean 2.81 Å and 4 Ti at a mean 3.15 Å", "Voronoi_volume_A3": 16.3}, "guest_off_that_site_A": 0.87, "guest_to_neighbours_A": {"Mo": [2.45, 2.45, 2.54, 2.54, 2.61, 2.61, 2.88, 2.99], "Ti": [2.78], "N": [3.22, 3.61, 3.62, 3.9]}, "guest_Voronoi_volume_A3": 15.0, "largest_move_of_the_host_A": 0.2, "guest_Bader_charge_e": -1.15, "segregation_energy_eV": -2.21}}, {"form": "interstitial, 2.0 Å from the plane", "r²SCAN": {"nearest_site_of_the_clean_cell_A": 1.29, "guest_to_neighbours_A": {"Mo": [2.27, 2.34, 2.36, 2.46, 2.49, 2.72, 2.73, 2.73, 2.76], "Ti": [3.07]}, "guest_Voronoi_volume_A3": 12.5, "largest_move_of_the_host_A": 0.99, "guest_Bader_charge_e": -1.24, "segregation_energy_eV": -1.42}}, {"form": "in place of Mo, 0.5 Å from the plane (the tightest site)", "r²SCAN": {"site_without_the_guest": {"neighbours": "1 N at a mean 2.03 Å and 4 Mo at a mean 2.58 Å", "Voronoi_volume_A3": 15.1}, "guest_off_that_site_A": 0.6, "guest_to_neighbours_A": {"N": [1.8], "Mo": [2.39, 2.4, 2.4, 2.53, 2.53]}, "guest_Voronoi_volume_A3": 11.2, "largest_move_of_the_host_A": 1.0, "guest_Bader_charge_e": -0.56, "segregation_energy_eV": -1.12}}, {"form": "in place of Mo, 1.9 Å from the plane (the roomiest site)", "r²SCAN": {"site_without_the_guest": {"neighbours": "1 N at a mean 2.35 Å, 9 Mo at a mean 3.00 Å and 4 Ti at a mean 3.19 Å", "Voronoi_volume_A3": 17.7}, "guest_off_that_site_A": 0.64, "guest_to_neighbours_A": {"Mo": [2.4, 2.41, 2.41, 2.41, 2.78], "N": [3.09]}, "guest_Voronoi_volume_A3": 17.9, "largest_move_of_the_host_A": 0.15, "guest_Bader_charge_e": -0.81, "segregation_energy_eV": -0.01}}], "lowest_form": {"segregation_energy_eV": {"r²SCAN": -2.61, "PBEsol": -2.44, "RPBE": -2.41}, "agreement": "The methods agree on the sign. In r²SCAN, PBEsol and RPBE the interface binds the guest. They span 0.20 eV, or 8% of the largest."}, "cohesion": {"method": "The cell is parted between its two materials by 13 Å of vacuum, with a dipole correction, and relaxed. The change in the work of separation is the guest's energy on the faces less that in its lowest form at the interface (Rice and Wang's measure), so a positive one strengthens it and a negative one embrittles it. This is ideal brittle parting, with no plasticity, and it matters only as far as the guest gathers there. r²SCAN relaxed 4 of the potential's forms on the faces. Some places that would also draw an added Mo atom out of the perfect crystal aren't counted for an added guest. The two materials stay joined at the cell's second interface.", "lab_check": "This sort missed its lab check, of the sign of a guest's effect on adhesion. With the guest in the lowest form that counted on either face, r²SCAN (in some cases r²SCAN+rVV10) had the right sign in 12 of 13 cases where it lowers a measured adhesion, and in 6 of 11 where it raises one (3 of 11 before we found values on oxides' faces unsound, and stopped counting them). With the guest kept on the wire's face those were 9 of 13 and 9 of 11. Most of the measurements are loose, and a bare face can be far more reactive than a real one.", "with_the_guest_on_the_face_of_the_wire": {"form": "in place of Mo, 0.2 Å beneath the outermost plane of the face of Mo", "r²SCAN": {"site_without_the_guest": {"neighbours": "5 Mo at a mean 2.62 Å"}, "guest_to_neighbours_A": {"Mo": [2.49, 2.49, 2.5, 2.5, 2.65, 3.11]}, "largest_move_of_the_host_A": 0.09, "guest_Bader_charge_e": -1.01, "change_in_work_function_eV": 0.23, "segregation_energy_eV": -3.56}, "change_in_work_of_separation_eV_per_guest": {"r²SCAN": -0.95, "PBEsol": -0.79, "RPBE": -0.88}, "at_this_coverage": {"r²SCAN": {"J_m2": -0.19, "percent_of_the_clean_work": -8.1}}, "agreement": "The methods agree on the sign. In r²SCAN, PBEsol and RPBE it lowers the work of separation of the interface. They span 0.16 eV, or 17% of the largest."}, "with_the_guest_on_the_face_of_the_other_material": {"form": "added, 1.5 Å beyond the outermost plane of the face of TiN", "r²SCAN": {"guest_to_neighbours_A": {"N": [1.75]}, "largest_move_of_the_host_A": 0.18, "guest_Bader_charge_e": -0.15, "change_in_work_function_eV": 0.71, "segregation_energy_eV": -0.23}, "change_in_work_of_separation_eV_per_guest": {"r²SCAN": 2.38, "PBEsol": 2.64, "RPBE": 2.33}, "at_this_coverage": {"r²SCAN": {"J_m2": 0.48, "percent_of_the_clean_work": 20.2}}, "agreement": "The methods agree on the sign. In r²SCAN, PBEsol and RPBE it raises the work of this parting, which isn't the easiest. They span 0.31 eV, or 12% of the largest."}}, "structure": {"about": "The lowest form at the interface, relaxed in r²SCAN, in Å, from the guest outwards. The interface is normal to z.", "cell": [[6.301, 6.301, 0.0], [-6.301, 6.301, 0.0], [-0.391, -0.391, 23.641]], "atoms": "P 0.00 0.00 0.00; Ti 0.00 0.00 2.55; Mo -1.63 -1.64 -1.16; Mo 1.63 1.63 -1.17; Mo -1.64 1.64 -1.16; Mo 1.64 -1.64 -1.17; Mo 2.57 0.00 0.77; Mo 0.00 2.58 0.76; Mo 0.01 -2.59 0.75; Mo -2.59 0.01 0.75; Mo 0.00 0.00 -2.72; N -2.10 0.00 2.84; N 0.00 -2.10 2.85; N 0.00 2.10 2.86; N 2.10 0.00 2.87; Mo -3.12 0.00 -2.73; Mo 0.00 3.12 -2.73; Mo 3.12 0.00 -2.73; Mo 0.00 -3.12 -2.73; Ti -2.06 -2.06 3.01; Ti 2.06 2.06 3.02; Ti -2.06 2.07 3.02; Ti 2.06 -2.06 3.02; Mo -4.06 2.24 0.97; Mo 4.06 -2.23 0.98; Mo -4.07 -2.24 0.97; Mo -2.24 -4.07 0.97; Mo 1.58 1.57 -4.32; Mo -1.58 1.58 -4.32; Mo 1.58 -1.58 -4.32; Mo -1.58 -1.58 -4.32; N 0.00 0.00 5.02; Ti 0.00 4.26 2.96; Ti 4.26 0.00 2.96; Ti 0.00 -4.26 2.96; Ti -4.26 0.00 2.97; Mo 3.15 3.15 -2.69; Mo -1.46 4.84 -1.25; Mo -3.15 3.15 -2.70; Mo 1.46 4.84 -1.25; Mo -4.84 1.46 -1.25; Mo 4.85 1.45 -1.25; Ti -2.07 0.00 5.04; Ti 0.00 -2.07 5.04; Ti 0.00 2.08 5.06; Ti 2.08 0.00 5.06; N -2.10 -4.20 3.02; N -4.20 -2.10 3.02; N -4.20 2.10 3.02; N -2.10 4.20 3.03; Mo 0.00 0.00 -5.85; N -2.10 -2.10 5.04; N -2.10 2.10 5.07; N 2.10 -2.10 5.07; N 2.10 2.10 5.07; Mo -6.30 -0.01 0.53; N -4.19 0.00 5.07; N 0.00 -4.19 5.07; N 4.19 0.00 5.08; N 0.00 4.19 5.08; Mo -1.59 4.71 -4.32; Mo 4.72 1.58 -4.33; Mo 1.58 4.72 -4.33; Mo 1.58 -4.72 -4.34; Mo 3.14 0.00 -5.86; Mo 0.00 3.14 -5.86; Mo -3.14 0.00 -5.87; Mo 0.00 -3.14 -5.87; Ti -2.10 -4.21 5.05; Ti -4.21 -2.10 5.05; Mo 0.00 6.30 -2.81; Ti -4.21 2.09 5.07; Ti -2.09 4.21 5.07; N -6.30 0.00 2.86; Ti -0.01 -0.01 7.20; Mo 3.15 3.15 -5.87; Mo -3.15 3.15 -5.87; N -2.10 0.01 7.18; N 0.01 -2.10 7.18; N 0.00 2.10 7.18; N 2.10 0.00 7.18; Ti -2.11 -2.11 7.18; Ti 2.12 2.12 7.18; Ti 2.13 -2.10 7.19; Ti -2.10 2.13 7.19; Mo 1.57 1.57 -7.48; Mo -1.58 1.57 -7.48; Mo 1.57 -1.58 -7.48; Mo -1.58 -1.58 -7.50; Ti 0.00 -6.30 5.11; Ti -0.02 -4.18 7.19; Ti -4.18 -0.02 7.19; Ti -0.02 4.20 7.24; Ti 4.20 -0.02 7.24; N -4.20 2.10 7.18; N -4.21 -2.10 7.20; N -2.10 -4.21 7.20; N 4.21 -2.09 7.22; Mo 6.30 0.00 -5.89; Mo -1.58 4.72 -7.43; Mo 4.72 1.58 -7.47; Mo 1.58 4.72 -7.48; Mo -4.73 1.57 -7.48; Mo -0.01 -0.01 -9.03; N -0.01 -0.01 9.35; Ti 2.04 0.05 9.25; Ti 0.05 2.04 9.25; Ti 0.02 -2.09 9.26; Ti -2.09 0.02 9.26; Mo 3.13 0.01 -9.01; Mo 0.01 3.13 -9.01; N 0.00 -6.30 7.19; Mo -3.14 0.00 -9.03; Mo 0.00 -3.14 -9.03; N -2.09 -2.09 9.15; N 2.13 2.13 9.34; N 2.12 -2.12 9.36; N -2.12 2.12 9.36; Mo -3.16 3.14 -9.02; Mo 3.16 3.16 -9.02; N -0.01 -4.16 9.35; N -4.16 -0.01 9.35; N 4.19 -0.03 9.46; N -0.03 4.19 9.46; Ti 2.06 -4.24 9.25; Ti 4.21 -2.09 9.35; Ti -4.25 -2.09 9.35; Ti -2.09 -4.25 9.35; Mo 1.57 1.57 -10.65; Mo -1.57 1.56 -10.66; Mo 1.56 -1.57 -10.66; Mo -1.58 -1.58 -10.70; Mo 0.01 6.31 -9.01; Ti 0.07 -6.23 9.22; Mo -0.33 -0.33 11.51; Mo 4.72 -1.58 -10.47; Mo 4.73 1.60 -10.62; Mo 1.60 4.73 -10.62; Mo 1.57 -4.73 -10.65; Mo 2.99 -0.50 11.55; Mo -0.50 2.99 11.55; Mo -3.65 -0.35 11.50; Mo -0.35 -3.65 11.50; Mo 2.66 2.66 11.49; Mo 2.92 -3.38 11.51; Mo 5.73 -0.58 11.58"}, "run_times": ["relaxations with the learned potential PET-MAD, which propose the guest's sites, 3 runs (128 to 146 atoms): 111 to 354 s each on 16 vCPUs (AMD EPYC, Intel Xeon).", "r²SCAN relaxation, 18 runs (128 to 147 atoms): 151 to 4,260 s each on 8 vCPUs (AMD EPYC, AMD EPYC 9755, Intel Xeon).", "r²SCAN single point, with a search for lower electronic states, in the DFT code, 3 runs (128 to 146 atoms): 35 to 78 s each on one H200.", "r²SCAN single point, with a search for lower electronic states, in the DFT code, 11 runs (128 to 147 atoms): 616 to 2,575 s each on 16 vCPUs (AMD EPYC, Intel Xeon).", "PBEsol stresses of the perfect crystal, for its lattice, in the DFT code (1 atoms): 5 s on 16 vCPUs (AMD EPYC).", "PBEsol single point, with a search for lower electronic states, in the DFT code (128 atoms): 26 s on one H200.", "PBEsol single point, with a search for lower electronic states, in the DFT code, 5 runs (128 to 147 atoms): 269 to 1,191 s each on 16 vCPUs (AMD EPYC, Intel Xeon).", "RPBE stresses of the perfect crystal, for its lattice, in the DFT code (1 atoms): 4 s on 16 vCPUs (AMD EPYC).", "RPBE single point, with a search for lower electronic states, in the DFT code, 3 runs (128 to 146 atoms): 24 to 34 s each on one H200.", "RPBE single point, with a search for lower electronic states, in the DFT code, 5 runs (128 to 147 atoms): 164 to 877 s each on 16 vCPUs (AMD EPYC, Intel Xeon).", "PBEsol single point, with a search for lower electronic states, in the DFT code, 2 runs (146 atoms): 28 to 34 s each on one H100.", "r²SCAN relaxation (146 atoms): 21 s on one H200.", "r²SCAN relaxation, 5 runs (146 to 147 atoms): 381 to 708 s each on 16 vCPUs (AMD EPYC, Intel Xeon)."]}